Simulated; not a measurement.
{"formula": "PdPt3Au", "space_group": "C2/m", "property": "Mössbauer parameters", "of": {"nucleus": "197Au"}, "method": {"name": "r²SCAN", "program": "dft", "known_error": "Those of linear gold(I) were 11 to 38% too small, and those of square-planar gold(III) up to 1.9 mm/s off, most of all where the measured one is near zero."}, "notes": ["Spin–orbit coupling is left out, which can move the gradients at and beside Pt and Au. In our tests it moved some heavy elements' by next to nothing, and Bi's in Bi₂Se₃ by over half."], "structure": {"cell": {"a": 12.674, "b": 4.762, "c": 5.527, "beta": 108.85}, "sites": [["Pd", "4i", 0.0998, 0, 0.4558], ["Pt", "4i", 0.1004, 0, 0.9577], ["Pt", "4i", 0.2954, 0, 0.3459], ["Pt", "4i", 0.2964, 0, 0.846], ["Au", "4i", 0.4999, 0, 0.2515]], "relaxed_in": "r²SCAN", "starting_structure": "a calculated one from the Alexandria database"}, "values": {"sites": {"Au": {"isomer_shift_mm_per_s": null, "quadrupole_splitting_mm_per_s": -0.58, "Vzz_1e21_V_per_m2": -5.47, "asymmetry": 0.14, "Vzz_axis": "towards a neighbouring Pt"}}}, "ground_state": {"method": "r²SCAN", "program": "dft", "energy_above_hull_meV_per_atom": 79, "magnetic_order": "none"}, "notes_on_the_results": {"notes": ["The parameters are for atoms at rest. Velocities are for the γ ray of 77.3 keV. The splitting has the sign of eQVzz, for the ground level's tabulated quadrupole moment Q of +547 mb (Stone, IAEA, INDC(NDS)-0833, 2021).", "At Au the isomer shift comes out as +0.37 mm/s.", "By Löwdin's projections in the DFT code, Au's d orbitals hold 9.67 electrons, and dxy + dx²−y² − (dxz + dyz)/2 − dz² is +0.03, with z along the axis of Vzz. These counts move charge from anions to cations, so they compare only between sites with like neighbours, and to about 0.03 electron. A positive imbalance makes Vzz more positive, but uneven p orbitals, which aren't counted, often outweigh it.", "The isomer shift is against a source in Pt, from the density at the nucleus by a straight line that is fitted to the measured shifts of 12 sites. It misses those by nearly a fifth of their range, so the shift isn't given as a value."]}, "run_times": {"this_property": ["r²SCAN single point with electric field gradients (10 atoms, 2,808 k-points): 2.5 min on 16 vCPUs (Intel Xeon).", "r²SCAN single point with electric field gradients on a coarser k-mesh as a check (10 atoms, 1,296 k-points): 42 s on 16 vCPUs (Intel Xeon).", "r²SCAN single point (10 atoms, 576 k-points): 39 s on 16 vCPUs (Intel Xeon).", "Together these used 61 vCPU-minutes."]}}